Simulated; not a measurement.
{"formula": "BaMg4Ge2Si", "space_group": "P4/mmm", "property": "electric field gradients and quadrupole couplings", "method": {"name": "r²SCAN", "program": "dft", "known_error": "In our tests on 74 crystals, 83 quadrupole couplings of various elements lay typically 10% from the measured ones, and within 25% four times in five, though small ones can be far off."}, "notes": ["The gradients are for atoms at rest. Vzz is the tensor's principal value of largest size. A coupling is the size of eQVzz/h, for the isotope's tabulated quadrupole moment Q (Stone, IAEA, INDC(NDS)-0833, 2021)."], "caution": "Some of these results are doubtful; see the notes after them.", "values": {"sites": {"Ba": {"Vzz_1e21_V_per_m2": 7.11, "asymmetry": 0.0, "isotope": "137Ba", "quadrupole_coupling_size_MHz": 40.6, "highest_NQR_line_MHz": 20.3}, "Mg": {"Vzz_1e21_V_per_m2": 0.18, "asymmetry": 0.5, "Vzz_axis": "at right angles to c", "isotope": "25Mg", "quadrupole_coupling_size_MHz": 0.872, "highest_NQR_line_MHz": 0.251}, "Ge": {"Vzz_1e21_V_per_m2": 12.2, "asymmetry": 0.0, "isotope": "73Ge", "quadrupole_coupling_size_MHz": 57.9, "highest_NQR_line_MHz": 9.65}, "Si": {"Vzz_1e21_V_per_m2": 0.39, "asymmetry": 0.0}}}, "structure": {"cell": {"a": 4.62, "c": 8.719}, "sites": [["Ba", "1a", 0, 0, 0], ["Mg", "4i", 0, 0.5, 0.3203], ["Ge", "2h", 0.5, 0.5, 0.1484], ["Si", "1b", 0, 0, 0.5]], "relaxed_in": "r²SCAN", "starting_structure": "a calculated one from the Open Quantum Materials Database"}, "ground_state": {"method": "r²SCAN", "program": "dft", "energy_above_hull_meV_per_atom": 12, "magnetic_order": "none"}, "notes_on_the_results": {"notes": ["At Ba, Ge and Si, a coarser mesh of k-points may change the gradient by up to a quarter, or by 0.04 × 10²¹ V/m² where it is small."]}, "run_times": {"this_property": ["r²SCAN single point with electric field gradients (8 atoms, 2,250 k-points): 11 s on 16 vCPUs (AMD EPYC).", "r²SCAN single point with electric field gradients (8 atoms, 980 k-points): 15 s on 4 vCPUs (AMD EPYC).", "Together these used 3.9 vCPU-minutes."]}}